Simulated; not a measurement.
{"material": "GaSe-type AlSe on SnS₂, antiparallel", "series": ["One layer on SnS₂, antiparallel, on a common lattice: the upper layer changes", "GaSe-type AlSe on one layer, antiparallel, on a common lattice: the lower layer changes"], "method": "Plane-wave PAW DFT in VASP, with static nuclei and a dipole correction, for a free-standing stack. It's relaxed in r²SCAN+rVV10 at 380 eV and 12×12 k-points, and again in each of rev-vdW-DF2, optB86b-vdW and LDA, on that method's own lattice. The layers are strained to one lattice, at which their tensions cancel, so there is no moiré. HSE06-D3(BJ) gives single points on the r²SCAN+rVV10 structures, at 350 eV and 9×9 k-points. Levels are generalised Kohn–Sham ones, on the mesh and the lines of symmetry, or for HSE06 on its mesh and at the main method's edges and valleys. Spin–orbit coupling is left out unless it's named, and starts with spin were tried in r²SCAN+rVV10. Each layer's type of structure is assumed, and it may never have been made in that form. The whole upper layer is shifted along the cell's long diagonal, and at each shift only its mean place in the plane is held. Each stacking keeps its symmetry, which in the hollows is threefold. Barriers and stresses are read from a Fourier series through those energies and slopes. Real bilayers switch by moving their walls, so the barrier gives no coercive field. The FFT grids are set by hand, so that compared runs share them, and VASP warns wherever one is under its accurate size.", "definitions": "In the eclipsed stacking the facing anions lie over each other, and the hollow ones are a third and two thirds of the cell's long diagonal from it. A stacking's letters are its planes' sites from the bottom, with capitals for the anions and a space between layers. Two layers are parallel if the sites run the same way from the first plane of each to its second. The binding energy is against the layers alone on the same lattice, per area of one interface, and a spacing is between the facing planes of atoms. The potential's step is the electrostatic potential in the vacuum above less that below, and so is positive where the dipole points up. An electron's vacuum level is that much higher below than above. The polarisation is the dipole per area, which is ε₀ times the step. The moved electrons are those that cross the middle of a gap as the layers are put together.", "known_errors": ["Against measurements, r²SCAN+rVV10's mean absolute error, as a share of their mean, is 16% for the steps of BN's and four dichalcogenides' parallel stacks of 2 to 6 layers (chiefly Wang et al., arXiv:2108.07659, and Cao et al., arXiv:2407.20303; 14 values, mostly too low; 18% in changes between like cases, with 13 of 16 the right way; mark met); 2.8% for a BN bilayer's steps up to 1.7 GPa (arXiv:2609.30491; 5 values, mostly too high; 13% in changes between like cases, with 10 of 10 the right way; mark met); 6% for the splittings at K between the layers of WSe₂ (2 values; 36% in changes between like cases, with 1 of 1 the right way; mark met); 7% for bilayers' shear modes (10 values, mostly too low; 29% in changes between like cases, with 4 of 4 the right way; mark met); 6% for their breathing modes (7 values, mostly too low; 48% in changes between like cases, with 5 of 5 the right way; mark met); 51% for a shear wall's width in WS₂ (Weston et al., arXiv:1911.12664, who don't define it; 1 value, too high; mark missed); 0.3% for hexagonal layers' lattice constants, against their bulk crystals' (11 values, mostly too high; 2.2% in changes between like cases, with 53 of 53 the right way; mark met); 1.6% for the distances between layers' middles, against their bulk crystals' (13 values, mostly too high; 3.4% in changes between like cases, with 67 of 67 the right way; mark met). The marks are our own, and were set beforehand.", "Barriers and binding energies weren't checked against measurements. In an early sample of these bilayers, the bridge's energy differs from the RPA's by 6% (40 cases, and 30% at worst) in r²SCAN+rVV10, and by 77% (40 cases, mostly above, and 124% at worst) in HSE06-D3(BJ). Neither the RPA nor HSE06-D3(BJ) has its own spacings, on which that energy depends steeply.", "The LDA has no long-range dispersion. Its binding energies in an early sample of bilayers differ from r²SCAN+rVV10's by 34% (144 cases, mostly below, and 50% at worst).", "In an early sample, Quantum ESPRESSO differs from VASP by 7% (47 cases, mostly below, and at worst −9.9 against +1.9 mV) in the step, and 11% (56 cases, mostly below, and 18% at worst) in the bridge's energy. Each such percentage is the sum of the differences' sizes over the sum of the values'. A later case can differ by more than the sample's worst.", "A Janus layer's own step differs between the codes through Quantum ESPRESSO's potentials, which were made for PBE. In one MoSSe layer its step is 11% under VASP's with PseudoDojo's and 5% over with SG15's, while harder potentials move VASP's by under 2%.", "Band edges and gaps weren't checked against measurements. These methods' gaps, HSE06's included, are usually under a free layer's quasiparticle gap."], "layers_from_the_bottom": [{"layer": "SnS₂", "structure": "octahedral (T)", "r²SCAN+rVV10": {"own_lattice_constant_A": 3.655, "strain_percent": 1.19, "size_of_its_own_step_V": 0.0}}, {"layer": "GaSe-type AlSe", "structure": "of GaSe's type", "r²SCAN+rVV10": {"own_lattice_constant_A": 3.741, "strain_percent": -1.14, "size_of_its_own_step_V": 0.0}}], "symmetry": "The two hollow stackings aren't related by symmetry, so they can differ in energy, and their dipoles needn't be opposite.", "lattice_constant_A": {"r²SCAN+rVV10": 3.699, "rev-vdW-DF2": 3.716, "optB86b-vdW": 3.71, "LDA": 3.657}, "binding_energy_in_the_lower_hollow_meV_per_A2": {"r²SCAN+rVV10": 14.93, "LDA": 9.86}, "stackings": {"first hollow": {"sites": "AbC AccA", "spacing_A": {"r²SCAN+rVV10": 3.209, "rev-vdW-DF2": 3.087, "optB86b-vdW": 3.097, "LDA": 2.968}, "potential's_step_mV": {"r²SCAN+rVV10": 103.3, "rev-vdW-DF2": 175.1, "optB86b-vdW": 163.2, "LDA": 188.4, "HSE06-D3(BJ)": 66.6}, "upward_force_left_on_the_upper_layer_eV_per_A_per_cell": {"HSE06-D3(BJ)": -0.082}, "electrons_moved_up_1e12_per_cm2": {"r²SCAN+rVV10": [-3.32]}, "shear_mode_of_rigid_layers_per_cm": {"r²SCAN+rVV10": 16.6, "rev-vdW-DF2": 17.8, "optB86b-vdW": 17.7, "LDA": 18.9}, "breathing_mode_of_rigid_layers_per_cm": {"r²SCAN+rVV10": 30.6, "rev-vdW-DF2": 32.1, "optB86b-vdW": 32.0, "LDA": 32.6}, "gap_eV": {"r²SCAN+rVV10": 0.924, "rev-vdW-DF2": 0.663, "rev-vdW-DF2 with spin–orbit coupling": 0.654, "optB86b-vdW": 0.689, "LDA": 0.707, "HSE06": 1.399}, "valence_and_conduction_edges_against_the_vacuum_above_eV": {"r²SCAN+rVV10": [-6.059, -5.136], "rev-vdW-DF2": [-6.005, -5.341], "rev-vdW-DF2 with spin–orbit coupling": [-5.991, -5.337], "optB86b-vdW": [-5.98, -5.291], "LDA": [-5.989, -5.283], "HSE06": [-6.35, -4.951]}, "their_places": {"r²SCAN+rVV10": ["0.31 of the way from Γ to K, with 7% and 93% on the layers from the bottom", "M, with 98% and 2% on the layers from the bottom"], "rev-vdW-DF2 with spin–orbit coupling": ["0.31 of the way from Γ to K, with 10% and 90% on the layers from the bottom", "M, with 97% and 3% on the layers from the bottom"], "HSE06": ["0.33 of the way from Γ to K, with 6% and 94% on the layers from the bottom", "M, with 98% and 2% on the layers from the bottom"]}}, "second hollow": {"sites": "AbC BaaB", "energy_over_the_first_hollow_meV_per_cell": {"r²SCAN+rVV10": 4.95, "optB86b-vdW": 6.87, "LDA": 10.54, "HSE06-D3(BJ)": 6.2}, "spacing_A": {"r²SCAN+rVV10": 3.23, "rev-vdW-DF2": 3.117, "optB86b-vdW": 3.134, "LDA": 3.004}, "potential's_step_mV": {"r²SCAN+rVV10": 59.4, "rev-vdW-DF2": 99.2, "optB86b-vdW": 90.0, "LDA": 100.6, "HSE06-D3(BJ)": 35.1}, "upward_force_left_on_the_upper_layer_eV_per_A_per_cell": {"HSE06-D3(BJ)": -0.08}, "electrons_moved_up_1e12_per_cm2": {"r²SCAN+rVV10": [-1.77]}, "shear_mode_of_rigid_layers_per_cm": {"r²SCAN+rVV10": 15.6, "rev-vdW-DF2": 16.3, "optB86b-vdW": 16.1, "LDA": 16.7}, "breathing_mode_of_rigid_layers_per_cm": {"r²SCAN+rVV10": 29.9, "rev-vdW-DF2": 31.0, "optB86b-vdW": 30.7, "LDA": 30.8}, "gap_eV": {"r²SCAN+rVV10": 0.854, "rev-vdW-DF2": 0.56, "rev-vdW-DF2 with spin–orbit coupling": 0.55, "optB86b-vdW": 0.592, "LDA": 0.588, "HSE06": 1.347}, "valence_and_conduction_edges_against_the_vacuum_above_eV": {"r²SCAN+rVV10": [-6.064, -5.21], "rev-vdW-DF2": [-6.014, -5.454], "rev-vdW-DF2 with spin–orbit coupling": [-6.0, -5.45], "optB86b-vdW": [-5.99, -5.398], "LDA": [-6.001, -5.413], "HSE06": [-6.354, -5.007]}, "their_places": {"r²SCAN+rVV10": ["0.34 of the way from Γ to K, with 6% and 94% on the layers from the bottom", "M, with 99% and 1% on the layers from the bottom"], "rev-vdW-DF2 with spin–orbit coupling": ["0.34 of the way from Γ to K, with 9% and 91% on the layers from the bottom", "M, with 99% and 1% on the layers from the bottom"], "HSE06": ["0.33 of the way from Γ to K, with 6% and 94% on the layers from the bottom", "M, with 99% and 1% on the layers from the bottom"]}}, "bridge": {"sites": "midway between the hollows", "energy_over_the_first_hollow_meV_per_cell": {"r²SCAN+rVV10": 16.16, "LDA": 20.34, "HSE06-D3(BJ)": 23.41}, "spacing_A": {"r²SCAN+rVV10": 3.33, "LDA": 3.121}, "potential's_step_mV": {"r²SCAN+rVV10": 67.6, "LDA": 123.1, "HSE06-D3(BJ)": 38.8}, "upward_force_left_on_the_upper_layer_eV_per_A_per_cell": {"HSE06-D3(BJ)": -0.075}}, "eclipsed": {"sites": "AbC CbbC", "energy_over_the_first_hollow_meV_per_cell": {"r²SCAN+rVV10": 68.04, "optB86b-vdW": 75.32, "LDA": 65.44, "HSE06-D3(BJ)": 103.26}, "spacing_A": {"r²SCAN+rVV10": 3.864, "rev-vdW-DF2": 3.748, "optB86b-vdW": 3.746, "LDA": 3.709}, "potential's_step_mV": {"r²SCAN+rVV10": 16.6, "rev-vdW-DF2": 53.2, "optB86b-vdW": 43.9, "LDA": 37.7, "HSE06-D3(BJ)": -1.3}, "upward_force_left_on_the_upper_layer_eV_per_A_per_cell": {"HSE06-D3(BJ)": -0.068}}}, "sliding_between_the_hollows": {"change_in_the_step_from_the_first_to_the_second_mV": {"r²SCAN+rVV10": -43.9, "rev-vdW-DF2": -75.8, "optB86b-vdW": -73.2, "LDA": -87.7, "HSE06-D3(BJ)": -31.5}, "half_the_change_in_polarisation_pC_per_m": {"r²SCAN+rVV10": 0.194, "rev-vdW-DF2": 0.336, "optB86b-vdW": 0.324, "LDA": 0.388, "HSE06-D3(BJ)": 0.14}, "methods_agree_on_that_change's_sign": "yes", "methods_agree_on_the_lower_hollow": "yes", "barrier_from_the_lower_hollow_meV_per_cell": {"r²SCAN+rVV10": 16.32, "LDA": 20.95}, "barrier_from_the_lower_hollow_meV_per_A2": {"r²SCAN+rVV10": 1.378, "LDA": 1.808}, "barrier_from_the_higher_hollow_meV_per_cell": {"r²SCAN+rVV10": 11.37, "LDA": 10.41}, "largest_shear_stress_out_of_the_lower_hollow_MPa": {"r²SCAN+rVV10": 303.0, "optB86b-vdW": 337.0, "LDA": 381.0}}, "r²SCAN+rVV10_along_the_long_diagonal": {"shift_from_the_eclipsed_stacking_A": [0.0, 1.068, 2.135, 2.669, 3.203, 3.737, 4.271, 5.338], "energy_meV_per_cell": [68.04, 43.06, 0.0, 8.5, 16.16, 12.03, 4.95, 44.28], "spacing_A": [3.864, 3.58, 3.209, 3.275, 3.33, 3.296, 3.23, 3.6], "potential's_step_mV": [16.6, 43.4, 103.3, 87.5, 67.6, 57.8, 59.4, 33.4]}, "r²SCAN+rVV10_structure_in_the_first_hollow": {"cell_A": [[3.2031, -1.8493, 0.0], [3.2031, 1.8493, 0.0], [0.0, 0.0, 26.0]], "fractional_positions": {"S": "0.0000 0.0000 0.2873; 0.6667 0.6667 0.3991", "Sn": "0.3333 0.3333 0.3432", "Se": "0.0000 0.0000 0.5225; 0.0000 0.0000 0.7113", "Al": "0.6667 0.6667 0.5673; 0.6667 0.6667 0.6665"}}, "run_times": ["r²SCAN+rVV10 relaxation in VASP, 15 runs (3 to 7 atoms): 47 to 773 s each on 8 vCPUs (AMD EPYC, Intel Xeon).", "r²SCAN+rVV10 relaxation in VASP, 5 runs (7 atoms): 609 to 718 s each on 16 vCPUs (AMD EPYC).", "r²SCAN+rVV10 single point and bands in VASP, 2 runs (7 atoms): 185 to 363 s each on 16 vCPUs (AMD EPYC).", "r²SCAN+rVV10 single points in VASP, 2 runs (7 atoms): 485 to 565 s each on 8 vCPUs (AMD EPYC).", "rev-vdW-DF2 relaxation in VASP, 18 runs (3 to 7 atoms): 31 to 426 s each on 8 vCPUs (AMD EPYC, Intel Xeon).", "rev-vdW-DF2 single point and bands in VASP, 2 runs (7 atoms): 116 to 243 s each on 8 vCPUs (AMD EPYC).", "rev-vdW-DF2 single point and bands with spin–orbit coupling in VASP, 2 runs (7 atoms): 297 to 686 s each on 16 vCPUs (AMD EPYC, Intel Xeon).", "rev-vdW-DF2 single points in VASP, 2 runs (7 atoms): 152 to 240 s each on 8 vCPUs (AMD EPYC).", "optB86b-vdW relaxation in VASP, 18 runs (3 to 7 atoms): 26 to 385 s each on 8 vCPUs (AMD EPYC, Intel Xeon).", "optB86b-vdW single point and bands in VASP, 2 runs (7 atoms): 81 to 159 s each on 8 vCPUs (AMD EPYC).", "optB86b-vdW single points in VASP, 2 runs (7 atoms): 208 to 277 s each on 8 vCPUs (AMD EPYC).", "LDA relaxation in VASP, 18 runs (3 to 7 atoms): 18 to 443 s each on 8 vCPUs (AMD EPYC, Intel Xeon).", "LDA single point and bands in VASP, 2 runs (7 atoms): 84 to 127 s each on 8 vCPUs (AMD EPYC).", "LDA single points in VASP, 2 runs (7 atoms): 247 to 259 s each on 8 vCPUs (AMD EPYC).", "HSE06-D3(BJ) single point in VASP, 4 runs (7 atoms): 808 to 2,007 s each on 32 vCPUs (AMD EPYC, Intel Xeon).", "r²SCAN+rVV10 single points with spin in VASP, 2 runs (7 atoms): 422 to 436 s each on 8 vCPUs (AMD EPYC).", "r²SCAN+rVV10 single points of the layers, together and alone, in VASP, 2 runs (7 atoms): 218 to 270 s each on 8 vCPUs (AMD EPYC).", "r²SCAN+rVV10 relaxation in VASP (7 atoms): 261 s on 32 vCPUs (AMD EPYC)."]}